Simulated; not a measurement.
{"formula": "HfMnZn4", "space_group": "F-43m", "property": "altermagnetism and spin splitting", "method": {"name": "r²SCAN", "program": "dft", "known_error": "Its classing of a given order agreed with a second analysis for all 137 antiferromagnets in our tests, so it is as sure as the calculated order and structure."}, "notes": ["In the calculated order, spins are opposed in half of the Mn–Mn pairs at 5.02 Å and in all at 7.10 Å. The real crystal's pattern can be another.", "The values leave out spin–orbit coupling.", "The remaining notes are on the crystal's structure and ground state.", "r²SCAN can give a metal moments that are too large, or that the real one lacks, and can choose the wrong order."], "caution": "The crystal's structure or ground state is in some doubt; see the notes after the results.", "values": {"is_altermagnet": false, "largest_spin_moment_within_a_sphere_μB": 3.5}, "structure": {"cell": {"a": 7.102}, "sites": [["Hf", "4a", 0, 0, 0], ["Mn", "4c", 0.25, 0.25, 0.25], ["Zn", "16e", 0.6248, 0.6248, 0.6248]], "relaxed_in": "r²SCAN", "starting_structure": "a calculated one from the Alexandria database"}, "ground_state": {"method": "r²SCAN", "program": "dft", "energy_above_hull_meV_per_atom": 53, "magnetic_order": "antiferromagnetic"}, "notes_on_the_results": {"notes": ["It isn't an altermagnet, since a translation takes one spin's atoms to the other's, which makes the two spins' bands the same at every k-point. None of the orders that were searched is one.", "The remaining notes are on the crystal's structure and ground state.", "A non-collinear magnetic order, of which none was calculated, is likely to be lower.", "In its magnetic order, a distortion shifts atoms by up to 0.02 Å, which is averaged out in the structure that is given."]}}